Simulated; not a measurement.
{"material": "amorphous HfAl₂O₅", "defect": "O vacancy", "method": "These results are calculated by density functional theory, in the hybrid HSE06 unless a key names another functional. The film is modelled by 6 periodic cells, with no surface, which were chosen from 8 for a low energy and a wide gap. First the learned potential PET-MAD-S 1.6 quenched them from the melt at about 70 K/ps, with springs to keep hot anions from pairing. r²SCAN then aged each by keeping whichever of over 100 local disturbances lowered it, and r²SCAN+rVV10 relaxed it to zero stress. Plain r²SCAN then relaxed its atoms once more. Each site is a random O atom of a cell. The film only relaxes about the defect, and isn't melted or annealed with it. The search can move the defect by a bond or more, and to another place at each charge. Our plane-wave PAW DFT code relaxed each charge at fixed volume and spin, first in r²SCAN (500 eV) from distorted starts and from the neighbouring charges' structures, and then in HSE06 (450 eV) from the best of those, at the k-point (¼, ¼, ¼), with Γ too for the band edges. Spin–orbit coupling and zero-point motion are left out. Charged cells have Kumagai and Oba's correction, and vertical levels that of Gake et al., both in our own code, with the film's dielectric constants from perturbation theory in r²SCAN, at Γ in one to three of its cells. A carrier that is trapped away from the defect gets a point charge of its own, even in a neutral cell. With a distant carrier the correction is rough, and can be off by more than the error stated below.", "known_error": "In our tests, mostly on vacancies, H and main-group guests in oxides and nitrides, a site's thermodynamic level in HSE06 moved by 0.05 eV in VASP at the same structures (root mean square), by 0.2 in a cell four times as large, and by 0.2 with 60% more starts, which moved a mean of six sites by 0.1. Most hardly moved, and a few by 1 eV or more. Those starts moved HSE06's vertical levels by 0.4 eV, and formation energies in both HSE06 and r²SCAN by 0.2, apart from two sites in Si₃N₄. Where we compared them, HSE06's gaps of such cells lay from about 1.5 eV under measured ones (SiO₂ and AlN) to about 1 over (Nb₂O₅), so whether a level near an edge is in a real film's gap isn't settled.", "check_against_measurements": "In HSE06, eleven vertical levels in amorphous oxides were 0.9 eV from measured absorption, photoemission and detrapping energies (root mean square), which misses our bar of 0.6, though an absorption also has the attraction that these leave out. The error in a change was 1.2 eV, against 2.1 for predicting none. HSE06's thermodynamic levels in two silicate glasses failed against redox potentials in melts: under 80% of pairs were in order, and changes were worse than predicting none. A melt compensates each charge and these cells don't, and the errors follow the defect's charge, by about 1 eV for each unit.", "definitions": "A level is the Fermi level at which two relaxed charges are equal in energy, whatever barrier lies between them. A vertical level keeps the atoms of its first charge, and has no attraction between electron and hole. Each method's edges are its own highest filled and lowest empty levels of the same cell with nothing added. They can be tail states, and they and the film's own traps can lie on the miscoordinated atoms that a fast quench leaves. U is the level at which a charge gains an electron less that at which it loses one. It is given only at sites where every carrier is on or beside the defect, so its mean needn't be the difference of the mean levels. A carrier counts as spread if under about half of it lies in a sphere of 15 atoms' volume. So small a cell can't hold a shallow, hydrogen-like state. A state with no unpaired electron is spin-restricted. Each method has its own state of each charge, which is the lowest that it found, except that one with a spread carrier has to be 0.7 eV lower to count, and one with a carrier trapped elsewhere 0.5 eV. Charges that weren't tried can be lower, as the film itself can trap further carriers. A bond is any contact within 0.45 Å of the covalent radii's sum that no third atom bridges at over 80°. But two cations, or two anions, that have two N or O neighbours in common count as bonded only if they share a filled orbital near the gap. Formation energies have the Fermi level at the method's own valence edge, and exchange atoms with O₂ molecules. They leave out what the glass itself gained, where undoing the defect shows a gain. That as first relaxed is of the vacancy where it was made, with no search. An atom's spin or share is that in its Voronoi cell. Where a state lists contacts between the film's cations, two that have an N or O neighbour in common appear only if they share a filled orbital near the gap. A real bond can be missing from that list.", "charges_tried": ["+2", "+1", "0", "−1", "−2"], "site": "12 of 12", "place_angstrom": [7.94, 4.74, 1.31], "bonds_of_the_O_that_was_there_in_r2scan": "Al at 1.79, Al at 1.93, Hf at 2.09 Å", "the_host_cells_atoms_by_number_of_bonds_in_r2scan": {"Al": {"4": 12, "5": 16}, "Hf": {"5": 1, "6": 6, "7": 6, "8": 1}, "O": {"2": 1, "3": 59, "4": 10}}, "structure_before_relaxing_made_from_the_r2scan_host": {"lattice_angstrom": [[10.791, 0.1, -0.042], [0.098, 10.955, 0.252], [-0.041, 0.252, 10.757]], "positions_angstrom": {"Al1": [6.26, 1.24, 0.0], "Al2": [2.2, 8.17, 2.0], "Al3": [8.25, 2.68, 8.55], "Al4": [1.73, 4.39, 8.65], "Al5": [5.03, 7.85, 1.93], "Al6": [6.22, 3.87, 6.17], "Al7": [8.32, 8.06, 10.44], "Al8": [5.21, 2.36, 2.54], "Al9": [2.79, 6.66, 9.93], "Al10": [5.79, 10.55, 2.61], "Al11": [7.37, 8.32, 4.0], "Al12": [9.44, 3.88, 0.47], "Al13": [7.8, 1.38, 5.52], "Al14": [8.97, 5.98, 2.09], "Al15": [10.79, 7.15, 8.44], "Al16": [3.87, 10.4, 11.01], "Al17": [1.21, 5.73, 1.28], "Al18": [8.58, 11.52, 2.58], "Al19": [5.78, 8.23, 9.68], "Al20": [8.44, 5.61, 4.8], "Al21": [10.71, 4.69, 6.47], "Al22": [3.26, 4.06, 3.18], "Al23": [4.01, 8.1, 4.74], "Al24": [6.09, 8.08, 6.47], "Al25": [4.8, 5.66, 8.22], "Al26": [1.66, 9.48, 9.8], "Al27": [0.92, 7.46, 5.62], "Al28": [5.47, 5.59, 3.84], "Hf29": [10.23, 8.89, 2.64], "Hf30": [9.37, 9.44, 5.95], "Hf31": [7.17, 10.64, 8.34], "Hf32": [10.33, 0.57, 7.71], "Hf33": [10.05, 2.88, 3.55], "Hf34": [2.32, 0.38, 2.7], "Hf35": [3.43, 1.25, 8.37], "Hf36": [2.83, 5.14, 5.9], "Hf37": [5.97, 4.76, 0.58], "Hf38": [10.67, 1.09, 0.13], "Hf39": [4.91, 0.54, 5.57], "Hf40": [1.71, 1.91, 5.59], "Hf41": [2.41, 3.09, 0.57], "Hf42": [7.77, 5.65, 8.47], "O43": [0.86, 5.72, 5.5], "O44": [2.72, 6.77, 0.94], "O45": [7.21, 1.45, 9.35], "O46": [5.57, 7.2, 4.8], "O47": [9.09, 5.53, 6.43], "O48": [10.81, 8.14, 6.98], "O49": [5.6, 0.9, 3.52], "O50": [2.68, 7.49, 5.71], "O51": [5.9, 4.79, 9.34], "O52": [7.29, 10.73, 6.12], "O53": [8.58, 4.13, 9.64], "O54": [1.34, 9.62, 2.91], "O55": [8.56, 1.6, 7.09], "O56": [5.67, 6.25, 2.12], "O57": [6.11, 2.66, 1.03], "O58": [10.48, 11.08, 5.95], "O59": [9.45, 4.78, 3.56], "O60": [13.15, 9.38, 0.61], "O61": [-0.23, 8.3, 4.61], "O62": [5.24, 0.49, 7.6], "O63": [3.12, 10.33, 9.27], "O64": [6.23, 6.52, 7.42], "O65": [3.43, 2.3, 2.33], "O66": [1.74, 5.21, 10.32], "O67": [4.63, 0.95, 10.21], "O68": [6.18, 8.89, 2.85], "O69": [10.48, 3.11, 5.49], "O70": [4.88, 9.38, 5.66], "O71": [2.99, 0.43, 4.6], "O72": [0.72, 7.22, 2.28], "O73": [6.04, 8.93, 8.05], "O74": [3.65, 8.19, 3.02], "O75": [0.9, 1.64, 3.52], "O76": [6.84, 4.92, 4.86], "O77": [8.54, 1.55, 3.9], "O78": [2.66, 2.94, 9.29], "O79": [6.27, 2.23, 5.59], "O80": [9.27, 2.2, 1.54], "O81": [0.21, 5.32, 8.19], "O82": [8.55, 9.76, 3.69], "O83": [9.18, 7.19, 9.13], "O84": [7.08, 11.22, 1.61], "O85": [5.12, 3.91, 3.25], "O86": [10.29, 5.37, 1.04], "O87": [3.62, 1.88, 6.47], "O88": [7.38, 3.86, 7.48], "O89": [9.89, 10.69, 1.68], "O90": [5.02, 8.71, 0.38], "O91": [1.57, 3.71, 6.96], "O92": [3.66, 5.63, 4.08], "O93": [1.4, 7.78, 9.37], "O94": [8.26, 6.88, 3.54], "O95": [2.59, 3.49, 4.71], "O96": [9.1, 9.95, 7.92], "O97": [0.3, 10.55, 9.79], "O98": [7.71, 8.2, 5.74], "O99": [4.42, 7.06, 9.39], "O100": [9.05, 7.74, 1.29], "O101": [0.27, 3.23, 10.95], "O102": [1.8, 1.01, 0.75], "O103": [1.81, 4.34, 2.19], "O104": [6.94, 6.92, 10.24], "O105": [2.96, 5.63, 8.12], "O106": [7.37, 9.47, 10.03], "O107": [9.83, 1.94, 9.12], "O108": [1.49, 0.99, 7.46], "O109": [4.17, 10.64, 2.01], "O110": [4.07, 4.28, 0.65], "O111": [4.7, 4.6, 6.67]}}, "gap_in_hse06_ev": 5.51, "gap_in_r2scan_ev": 4.44, "levels": [{"charges": "+2/+1", "above_valence_edge_in_hse06_ev": 3.9, "below_conduction_edge_in_hse06_ev": 1.61, "above_valence_edge_in_r2scan_ev": 3.05}, {"charges": "+1/0", "above_valence_edge_in_hse06_ev": 3.99, "below_conduction_edge_in_hse06_ev": 1.52, "above_valence_edge_in_r2scan_ev": 3.26}, {"charges": "0/−1", "above_valence_edge_in_hse06_ev": 4.97, "below_conduction_edge_in_hse06_ev": 0.54, "above_valence_edge_in_r2scan_ev": 4.14, "notes_on_hse06": ["Here a carrier lies mainly on the film's atoms beyond the defect's first neighbours at charge −1, in a trap that the film has anyway or that the defect made, or the defect has moved."]}, {"charges": "−1/−2", "above_valence_edge_in_hse06_ev": 4.96, "below_conduction_edge_in_hse06_ev": 0.54, "above_valence_edge_in_r2scan_ev": 4.25, "notes_on_hse06": ["Here a carrier lies mainly on the film's atoms beyond the defect's first neighbours at charge −1 and −2, in a trap that the film has anyway or that the defect made, or the defect has moved."]}, {"charges": "0/−2", "above_valence_edge_in_hse06_ev": 4.97, "below_conduction_edge_in_hse06_ev": 0.54, "above_valence_edge_in_r2scan_ev": 4.19, "notes_on_hse06": ["Here a carrier lies mainly on the film's atoms beyond the defect's first neighbours at charge −2, in a trap that the film has anyway or that the defect made, or the defect has moved."]}], "vertical_levels": [{"from_charge": "+2", "to_charge": "+1", "above_valence_edge_in_hse06_ev": 5.29, "below_conduction_edge_in_hse06_ev": 0.22}, {"from_charge": "+1", "to_charge": "+2", "above_valence_edge_in_hse06_ev": 1.76, "below_conduction_edge_in_hse06_ev": 3.75}, {"from_charge": "+1", "to_charge": "0", "above_valence_edge_in_hse06_ev": 5.26, "below_conduction_edge_in_hse06_ev": 0.25}, {"from_charge": "0", "to_charge": "+1", "above_valence_edge_in_hse06_ev": 2.55, "below_conduction_edge_in_hse06_ev": 2.96}], "u_by_charge_in_hse06_ev": {"+1": 0.09}, "neutral_formation_energy_as_first_relaxed_in_hse06_ev": 6.51, "neutral_formation_energy_as_first_relaxed_in_r2scan_ev": 6.86, "states_in_hse06": [{"charge": "+2", "unpaired_electrons": 0, "lowest_of_the_charges_tried_at_fermi_levels": "below 3.90 eV", "formation_energy_in_hse06_ev": -1.38, "formation_energy_in_r2scan_ev": 0.51, "correction_included_in_hse06_ev": 0.45, "unpaired_electrons_tried_in_either_method": [0], "starts": {"HSE06": 1, "r²SCAN": 7}, "largest_force_ev_per_angstrom": 0.025, "relaxed_positions_of_atoms_that_moved_over_0.15_angstrom": {"Al12": [9.86, 3.82, 0.14], "Al14": [9.64, 6.3, 2.27], "Al18": [8.41, 11.32, 2.78], "Hf29": [10.23, 9.01, 2.73], "Hf37": [5.85, 4.75, 0.48], "Hf41": [2.5, 3.01, 0.48], "O53": [8.48, 4.19, 9.74], "O58": [10.34, 11.14, 5.98], "O59": [9.5, 4.84, 3.41], "O72": [0.59, 7.05, 2.39], "O78": [2.86, 3.0, 9.23], "O80": [9.59, 2.56, 1.4], "O86": [10.26, 5.36, 0.88], "O89": [9.85, 10.86, 1.85], "O94": [8.48, 7.0, 3.56], "O100": [9.21, 7.85, 1.27], "O101": [0.51, 3.17, 10.45], "O103": [1.77, 4.22, 2.1], "O107": [9.63, 1.87, 9.26]}}, {"charge": "+1", "unpaired_electrons": 1, "carriers": "on or beside the defect", "lowest_of_the_charges_tried_at_fermi_levels": "above 3.90 eV and below 3.99 eV", "formation_energy_in_hse06_ev": 2.52, "formation_energy_in_r2scan_ev": 3.55, "correction_included_in_hse06_ev": 0.08, "atoms_with_most_spin": [{"atom": "Al14", "spin": 0.42, "from_where_the_vacancy_was_made_angstrom": 1.8, "bonds": "O at 1.82, O at 1.86, O at 1.90, O at 1.91 Å"}, {"atom": "Hf37", "spin": 0.19, "from_where_the_vacancy_was_made_angstrom": 2.1, "bonds": "O at 1.90, O at 1.99, O at 2.14, O at 2.15, O at 2.36 Å"}], "unpaired_electrons_tried_in_either_method": [1], "starts": {"HSE06": 1, "r²SCAN": 19}, "largest_force_ev_per_angstrom": 0.011, "relaxed_positions_of_atoms_that_moved_over_0.15_angstrom": {"Al12": [9.87, 3.84, 0.15], "Al18": [8.45, 11.23, 2.76], "O59": [9.37, 4.74, 3.43], "O78": [2.87, 3.0, 9.26], "O80": [9.65, 2.52, 1.39], "O101": [0.52, 3.21, 10.4], "O107": [9.66, 1.85, 9.22]}}, {"charge": "0", "unpaired_electrons": 0, "carriers": "on or beside the defect", "lowest_of_the_charges_tried_at_fermi_levels": "above 3.99 eV and below 4.97 eV", "formation_energy_in_hse06_ev": 6.51, "formation_energy_in_r2scan_ev": 6.82, "shortest_new_or_shortened_unbridged_contacts_between_the_films_cations": ["Al14–Hf37 at 3.21 Å"], "other_minima": [{"uncorrected_energy_over_this_in_hse06_ev": 0.93, "unpaired_electrons": 2, "carriers": "some trapped elsewhere in the film"}], "unpaired_electrons_tried_in_either_method": [0, 2], "starts": {"HSE06": 3, "r²SCAN": 18}, "largest_force_ev_per_angstrom": 0.021, "relaxed_positions_of_atoms_that_moved_over_0.15_angstrom": {"Al12": [9.82, 3.87, 0.21], "Al14": [8.78, 5.82, 1.98], "Al18": [8.46, 11.21, 2.74], "O78": [2.85, 3.0, 9.27], "O80": [9.64, 2.48, 1.42], "O101": [0.49, 3.23, 10.46], "O107": [9.69, 1.85, 9.19]}}, {"charge": "−1", "unpaired_electrons": 1, "carriers": "some trapped elsewhere in the film", "formation_energy_in_hse06_ev": 11.48, "formation_energy_in_r2scan_ev": 10.96, "correction_included_in_hse06_ev": 0.17, "shortest_new_or_shortened_unbridged_contacts_between_the_films_cations": ["Al14–Hf37 at 3.11 Å"], "atoms_with_most_spin": [{"atom": "Hf33", "spin": 0.42, "from_where_the_vacancy_was_made_angstrom": 4.0, "bonds": "O at 1.99, O at 2.00, O at 2.03, O at 2.05, O at 2.67 Å"}, {"atom": "Al13", "spin": 0.24, "from_where_the_vacancy_was_made_angstrom": 5.4, "bonds": "O at 1.78, O at 1.82, O at 1.84, O at 1.91, O at 2.29 Å"}], "other_minima": [{"uncorrected_energy_over_this_in_hse06_ev": 0.43, "unpaired_electrons": 1}, {"uncorrected_energy_over_this_in_hse06_ev": 0.47, "unpaired_electrons": 1}, {"uncorrected_energy_over_this_in_hse06_ev": 0.86, "unpaired_electrons": 1, "carriers": "on or beside the defect"}], "unpaired_electrons_tried_in_either_method": [1], "starts": {"HSE06": 4, "r²SCAN": 17}, "largest_force_ev_per_angstrom": 0.043, "relaxed_positions_of_atoms_that_moved_over_0.15_angstrom": {"Al5": [4.79, 7.74, 1.77], "Al9": [2.87, 6.77, 10.01], "Al11": [7.28, 8.12, 3.93], "Al12": [9.56, 3.73, 0.33], "Al13": [7.83, 1.27, 5.41], "Al14": [8.56, 5.4, 2.22], "Al17": [0.96, 5.62, 1.32], "Al18": [8.48, 11.69, 2.17], "Al20": [8.39, 5.48, 4.92], "Hf30": [9.32, 9.34, 5.8], "Hf32": [10.23, 0.64, 7.54], "Hf33": [9.84, 2.55, 4.03], "O44": [3.21, 7.03, 0.96], "O55": [8.31, 1.46, 7.17], "O58": [10.0, 11.26, 5.73], "O59": [9.23, 4.42, 3.72], "O66": [1.73, 5.39, 10.47], "O67": [4.5, 1.05, 10.2], "O68": [6.11, 8.77, 2.77], "O69": [10.61, 3.03, 5.81], "O72": [0.8, 7.21, 2.06], "O75": [0.86, 1.58, 3.71], "O77": [8.27, 1.34, 3.56], "O80": [9.15, 2.14, 1.1], "O82": [8.55, 9.43, 3.72], "O84": [6.95, 11.15, 1.48], "O86": [10.06, 5.19, 1.21], "O91": [1.71, 3.79, 7.04], "O94": [8.22, 6.64, 3.55], "O97": [0.27, 10.62, 9.65], "O100": [9.14, 7.93, 1.19], "O101": [0.35, 3.25, 10.78]}}, {"charge": "−2", "unpaired_electrons": 0, "carriers": "some trapped elsewhere in the film", "lowest_of_the_charges_tried_at_fermi_levels": "above 4.97 eV", "formation_energy_in_hse06_ev": 16.44, "formation_energy_in_r2scan_ev": 15.2, "correction_included_in_hse06_ev": 0.62, "shortest_new_or_shortened_unbridged_contacts_between_the_films_cations": ["Al13–Hf33 at 2.63 Å", "Al14–Hf37 at 3.09 Å"], "trapped_pairs": [{"what": "a pair of electrons", "mainly_on": [{"atom": "Hf33", "share": 0.31, "from_where_the_vacancy_was_made_angstrom": 4.0, "bonds": "O at 1.97, O at 2.00, O at 2.07, O at 2.13, Al at 2.63, O at 2.75 Å"}, {"atom": "Al13", "share": 0.3, "from_where_the_vacancy_was_made_angstrom": 5.3, "bonds": "O at 1.81, O at 1.82, O at 1.84, O at 2.26, Hf at 2.63 Å"}]}], "other_minima": [{"uncorrected_energy_over_this_in_hse06_ev": 0.81, "unpaired_electrons": 0, "carriers": "on or beside the defect"}], "unpaired_electrons_tried_in_either_method": [0], "starts": {"HSE06": 2, "r²SCAN": 16}, "largest_force_ev_per_angstrom": 0.013, "relaxed_positions_of_atoms_that_moved_over_0.15_angstrom": {"Al1": [6.11, 1.28, -0.03], "Al5": [4.8, 7.76, 1.78], "Al9": [2.88, 6.76, 10.02], "Al11": [7.29, 8.1, 3.94], "Al12": [9.58, 3.71, 0.3], "Al14": [8.55, 5.35, 2.24], "Al17": [0.95, 5.59, 1.34], "Al18": [8.5, 11.66, 1.98], "Al20": [8.38, 5.39, 4.92], "Hf30": [9.37, 9.34, 5.77], "Hf32": [10.24, 0.61, 7.51], "Hf33": [9.72, 2.47, 4.07], "Hf38": [10.72, 1.06, -0.06], "O44": [3.23, 7.04, 0.96], "O52": [7.15, 10.78, 6.04], "O55": [8.31, 1.42, 7.25], "O58": [10.28, 11.13, 5.77], "O59": [9.2, 4.36, 3.71], "O61": [-0.11, 8.21, 4.54], "O66": [1.71, 5.4, 10.48], "O67": [4.47, 1.07, 10.21], "O69": [10.64, 3.0, 5.85], "O72": [0.81, 7.19, 2.04], "O75": [0.86, 1.54, 3.73], "O76": [6.71, 4.89, 4.98], "O77": [8.35, 1.27, 3.33], "O79": [6.1, 2.22, 5.59], "O80": [9.09, 2.07, 0.82], "O82": [8.59, 9.38, 3.71], "O84": [6.92, 11.12, 1.43], "O86": [10.05, 5.16, 1.23], "O89": [9.89, 10.67, 1.5], "O90": [5.07, 8.85, 0.33], "O91": [1.73, 3.79, 7.06], "O94": [8.2, 6.59, 3.57], "O96": [9.11, 9.92, 7.77], "O97": [0.27, 10.58, 9.62], "O100": [9.14, 7.91, 1.18], "O101": [0.38, 3.26, 10.81], "O105": [2.99, 5.7, 8.3], "O107": [9.89, 2.04, 8.94]}}]}